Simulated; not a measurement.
{"reaction": "[Hf(C₃H₂O₄)(OH)₄]²⁻ + C₃H₄O₄ ⇌ [Hf(C₃H₂O₄)₂(OH)₂]²⁻ + 2 H₂O", "what": "Exchange of hydroxide, oxide or water for C₃H₄O₄, to give Hf(IV) with 2 × malonate, at a net charge of −2", "ligand": {"name": "malonate", "as_a_neutral_molecule": "C₃H₄O₄", "SMILES_without_its_movable_protons,_and_with_its_donors_numbered": "[O-:1]C(=[O:2])CC([O-:3])=[O:4]"}, "about": "An equilibrium in water at 25 °C and infinite dilution, of the sort that decides what wet etches, cleans and polishes dissolve and keep in solution. A complex here has one central atom, and is given in its lowest form found, with whatever number of bound waters that has. Ions and ligands are crossed to fill series, so many of these species would really precipitate, polymerise or react further, or form too slowly to be seen, and none of that is considered.", "series": ["Exchange of hydroxide, oxide or water for C₃H₄O₄, to give M(IV) with 2 × malonate, at a net charge of −2", "Exchange of hydroxide, oxide or water for L, with a charge of 0, to give Hf(IV) with 2 × L, at a net charge of −2", "Exchange of hydroxide, oxide or water for C₃H₄O₄, to give Hf(IV) with n × malonate, at a net charge of −2", "Exchange of hydroxide, oxide or water for C₃H₄O₄, to give Hf(IV) with 2 × malonate, at a net charge of q"], "method": {"solvent": "There are two models of the water, both inside a continuum. The fuller one gives each solute 12 explicit outer waters, beyond any that are bound to its centre. The other has no outer waters. The continuum has no hydrogen bonds, and hydrates small or highly charged ions too weakly, so without outer waters a reaction that neutralises charge is often too favourable by many powers of ten.", "structures": "The learned potential OrbMol-v2, with a cheap continuum and corrections from DFT, searched the number of bound waters, the donors, the protons' places, the shape and the conformation. The lowest forms were then relaxed in B3LYP-D4 by PySCF, in C-PCM water with SMD's radii, with def2-SVP on H to F, def2-TZVP on heavier atoms (less the main groups' f functions), and diffuse functions on N, chalcogens and halogens. They were ranked by their free energy in ωB97M-V, the main method, less 8 kJ/mol for each bound water, which is our estimate of its gain from outer waters. The lowest was given outer waters, as were any close second and any likely form with one or two more bound waters, which may last only among outer ones. The lowest of those was then taken, by that method and the potential's vibrations, or by DFT's own where those were in doubt. It's used in every method. The model with no outer waters uses the form from which that cluster was begun, which needn't be its own lowest. Except under its clusters, a species is described below as it is with no outer waters.", "outer_waters": "The learned potential searched about 250 arrangements of the outer waters on that form, and B3LYP-D4 relaxed the whole of the likeliest cluster in which the solute keeps its protons and ligands. Its vibrations are from one-sided differences of DFT's forces, less the potential's estimate of their anharmonic error. A solute X has the chemical potential of X(H₂O)₁₂, less that of (H₂O)₁₂ at a twelfth of the liquid's concentration. One minimum so stands for the liquid's many arrangements. Bound waters may come off as it relaxes, which leaves more than 12 outer ones, and those further ones are subtracted at water's own chemical potential. The solute's conformation isn't searched again among the waters, so it may keep an inner hydrogen bond that they would really open. A free ligand, or an ion with only water's ligands, usually has the mean of two or three independent searches. Any CCSD(T) value with outer waters is ωB97M-V's, plus what CCSD(T) changes in the reaction without them, in which each proton is for this counted as H₃O⁺ less H₂O. There is none if a species has another form among the waters.", "free_energies": "All methods share the terms for nuclear motion: a rigid rotor with B3LYP-D4's unscaled harmonic vibrations, from differences of its forces, with Grimme's free-rotor entropy for modes under about 100 cm⁻¹. Small imaginary wavenumbers, which waters' nearly free turns often give, count as real. The terms include the spin's multiplicity and the symmetry number, which for a complex and its clusters is that of its donors on the nearest ideal polyhedron, halved if it's chiral and its ligand isn't. A linear complex has the whole molecule's, if that is larger. Other forms, conformers and orbital degeneracy aren't counted. Solutes are at 1 mol/L, and water is the pure liquid.", "stand_ins": "So it searched again, with a closed-shell element standing in for the centre, for the forms and outer waters of [Hf(C₃H₂O₄)(OH)₄]²⁻, and for the forms and outer waters of [Hf(C₃H₂O₄)₂(OH)₂]²⁻. DFT relaxed both results with the real element, and the second was taken if it was clearly lower or a new form.", "open_forms": "Where one of the free ligand's lowest forms was closed by a hydrogen bond from an acidic OH, its open conformers were searched too, and the lowest was also given outer waters, unless it lay far higher.", "energies": "Final energies are single points by PySCF, in the def2-TZVPD basis with density fitting, in SMD's continuum of water at 25 °C, with SMD18's radii for Br and I and at least 2 Å for each metal. Elements past Kr have def2's scalar-relativistic core potentials, and there is no other relativity, no spin–orbit coupling and no counterpoise correction. The second continuum is C-PCM, with 1.2 times the van der Waals radii (1.32 Å for H, and at least 2.4 Å for metals) and no surface tensions. The values in a vacuum are on the same structures. There most ions with two or more negative charges don't bind their last electrons, which only the basis holds in.", "water": "With outer waters, a water molecule's chemical potential is the step from (H₂O)₁₂ to (H₂O)₁₃, by the means of about 16 searches of each. Without them, it's that of one molecule in the continuum, at 55.34 mol/L.", "properties": "Charges, spins and Wiberg's bond orders are of ωB97M-V's orbitals in SMD, in intrinsic atomic orbitals that are built on the free atoms' Hartree–Fock orbitals. The frontier levels are that calculation's too, where the lowest empty one is often a diffuse state, and the dipole is about the centre of mass.", "tests": "Of 464 species that were searched again with twice the starts, 13 came out over 14 kJ/mol lower with outer waters, which is 2.5 powers of ten in a constant, and 13 as much higher. The largest fall was 25 kJ/mol. Of 925 searches of outer waters on ions that had several, 1 ended over 25 kJ/mol above their middle one, or the lower of two. Such a stray is left out, but wouldn't be noticed in a complex with a ligand, which nearly always has only one. In 189 reactions with no outer waters, ωB97M-V/def2-QZVPPD was 2.9 kJ/mol from the main method on average (4.2% of their free energies' mean size). In 189 reactions with no outer waters, ωB97M-V by Psi4 was 0.9 kJ/mol from the main method on average (1.3% of their free energies' mean size).", "runs": "The runs below include those on rival forms, whose warnings needn't apply to the forms that are used."}, "results": [{"model": "with 12 outer waters", "equation": "[Hf(C₃H₂O₄)(OH)₄]²⁻ + C₃H₄O₄ ⇌ [Hf(C₃H₂O₄)₂(OH)₂]²⁻ + 2 H₂O", "known_error": "We found too few measured constants of this sort to check it. As a rough guide, this is the check of our binding constants. Against 553 binding constants that were measured, or follow from measured constants, ωB97M-V's values with 12 outer waters were 2.5 powers of ten off on average (50% of their mean size), with a mean error of +1.8.", "scatter": "Independent searches of one solute's outer waters scatter by about 6 kJ/mol, which here is a standard deviation of about 1.5 in the value.", "log₁₀ K of exchange": {"ωB97M-V": 9.3, "PBE0-D3(BJ)": 9.2, "r²SCAN-D4": 7.6}, "agreement": "The 3 methods agree in sign, and span 1.7, or 18% of ωB97M-V's value. They share the structures and the model of the water, whose errors aren't in that spread."}, {"model": "with no outer waters", "equation": "[Hf(C₃H₂O₄)(OH)₄]²⁻ + C₃H₄O₄ ⇌ [Hf(C₃H₂O₄)₂(OH)₂]²⁻ + 2 H₂O", "known_error": "We found too few measured constants of this sort to check it. As a rough guide, this is the check of our binding constants. Against 553 binding constants that were measured, or follow from measured constants, ωB97M-V's values with no outer waters were 9.3 powers of ten off on average (185% of their mean size), with a mean error of +9.3.", "log₁₀ K of exchange": {"ωB97M-V": 15.0, "PBE0-D3(BJ)": 15.9, "r²SCAN-D4": 15.1, "LC-ωPBE-D3(BJ)": 15.9}, "agreement": "The 4 methods agree in sign, and span 0.9, or 6% of ωB97M-V's value. They share the structures and the model of the water, whose errors aren't in that spread.", "in_another_continuum": {"ωB97M-V in C-PCM": 16.1}}], "free_energy's_parts_kJ_per_mol": {"ωB97M-V energy in a vacuum": -171.4, "ωB97M-V SMD solvation": 88.5, "B3LYP-D4 nuclear motion, with spin and symmetry": -3.0, "total with no outer waters": -85.9, "ωB97M-V change to the model with outer waters": 33.0, "total with 12 outer waters": -52.9}, "species": [{"species": "[Hf(C₃H₂O₄)(OH)₄]²⁻", "spin": "singlet", "coordination_number": 6, "shape": "octahedral", "opposite_each_other": ["OH and OH", "OH and carboxyl O of C₃H₂O₄", "OH and carboxyl O of C₃H₂O₄"], "bonds_to_the_centre": [{"donor": "carboxyl O of C₃H₂O₄", "B3LYP-D4_lengths_Å": [2.201, 2.224], "ωB97M-V_bond_orders": [0.42, 0.4]}, {"donor": "OH", "B3LYP-D4_lengths_Å": [2.039, 2.06, 2.078, 2.081], "ωB97M-V_bond_orders": [0.77, 0.74, 0.69, 0.68]}], "ωB97M-V_charges_e": {"Hf": 1.65, "C₃H₂O₄": -1.46, "OH, on average": -0.55}, "most_positive_proton": {"on": "O", "ωB97M-V_charge_e": 0.388, "B3LYP-D4_bond_length_Å": 0.966}, "ωB97M-V_levels_eV": {"highest filled": -9.772, "lowest empty": 0.855}, "ωB97M-V_dipole_D": 3.08, "ωB97M-V_SMD_solvation_energy_kJ_per_mol": -797.6, "B3LYP-D4_zero_point_energy_kJ_per_mol": 265.9, "symmetry_number": 2, "searched": {"relaxations by the learned potential": 880, "constitutions ranked by DFT": 75, "forms that DFT began to relax": 20}, "other_forms": [{"form": "[Hf(C₃H₂O₄)(OH)₄(H₂O)]²⁻", "spin": "singlet", "shape": "octahedral", "donors": {"carboxyl O of C₃H₂O₄": 1, "OH": 4, "H₂O": 1}, "free_energy_above_it_with_no_outer_waters_kJ_per_mol": {"ωB97M-V": 35.2, "PBE0-D3(BJ)": 32.6, "r²SCAN-D4": 28.3, "LC-ωPBE-D3(BJ)": 39.1}}], "its_clusters_with_outer_waters": [{"hydrogen_bonds_given_to_the_outer_waters": 2, "hydrogen_bonds_taken_from_them": 10, "ωB97M-V_charge_on_them_e": -0.66, "B3LYP-D4_bonds_to_the_centre_Å": {"carboxyl O of C₃H₂O₄": [2.174, 2.175], "OH": [2.064, 2.067, 2.085, 2.103]}, "ωB97M-V_chemical_potential_less_that_with_no_outer_waters_kJ_per_mol": -35.3}]}, {"species": "C₃H₄O₄", "spin": "singlet", "the_ligands'_movable_protons_are_on": {"carboxyl O": 2}, "most_positive_proton": {"on": "O", "ωB97M-V_charge_e": 0.434, "B3LYP-D4_bond_length_Å": 0.977}, "ωB97M-V_most_negative_donor's_charge_e": -0.59, "ωB97M-V_levels_eV": {"highest filled": -10.992, "lowest empty": 0.852}, "ωB97M-V_dipole_D": 4.01, "ωB97M-V_SMD_solvation_energy_kJ_per_mol": -56.5, "B3LYP-D4_zero_point_energy_kJ_per_mol": 200.4, "symmetry_number": 1, "searched": {"relaxations by the learned potential": 352, "constitutions ranked by DFT": 2, "forms that DFT began to relax": 8}, "other_forms": [{"form": "C₃H₄O₄", "spin": "singlet", "the_ligands'_movable_protons_are_on": {"carboxyl O": 2}, "conformation": "closed by a hydrogen bond from an acidic OH to another of its oxygens", "free_energy_above_it_with_no_outer_waters_kJ_per_mol": {"ωB97M-V": -3.6, "PBE0-D3(BJ)": -7.9, "r²SCAN-D4": -8.0, "LC-ωPBE-D3(BJ)": -5.3}}], "forms_compared_with_outer_waters": {"about": "Each is from its own search, and as DFT left it. Their free energies are by ωB97M-V and the learned potential's vibrations, and are unsure by about 10 kJ/mol. ", "forms": [{"form": "C₃H₄O₄", "spin": "singlet", "the_ligands'_movable_protons_are_on": {"carboxyl O": 2}, "free_energy_kJ_per_mol": 0}, {"form": "C₃H₄O₄", "spin": "singlet", "the_ligands'_movable_protons_are_on": {"carboxyl O": 2}, "conformation": "closed by a hydrogen bond from an acidic OH to another of its oxygens", "free_energy_kJ_per_mol": 7}]}, "its_clusters_with_outer_waters": [{"hydrogen_bonds_given_to_the_outer_waters": 2, "hydrogen_bonds_taken_from_them": 4, "ωB97M-V_charge_on_them_e": 0.11, "ωB97M-V_chemical_potential_less_that_with_no_outer_waters_kJ_per_mol": 4.6}, {"hydrogen_bonds_given_to_the_outer_waters": 2, "hydrogen_bonds_taken_from_them": 5, "ωB97M-V_charge_on_them_e": 0.05, "ωB97M-V_chemical_potential_less_that_with_no_outer_waters_kJ_per_mol": -3.6}, {"hydrogen_bonds_given_to_the_outer_waters": 2, "hydrogen_bonds_taken_from_them": 3, "ωB97M-V_charge_on_them_e": 0.13, "ωB97M-V_chemical_potential_less_that_with_no_outer_waters_kJ_per_mol": 4.9}]}, {"species": "[Hf(C₃H₂O₄)₂(OH)₂]²⁻", "spin": "singlet", "coordination_number": 6, "shape": "octahedral", "opposite_each_other": ["OH and carboxyl O of C₃H₂O₄", "OH and carboxyl O of C₃H₂O₄", "carboxyl O of C₃H₂O₄ and carboxyl O of C₃H₂O₄"], "bonds_to_the_centre": [{"donor": "carboxyl O of C₃H₂O₄", "B3LYP-D4_lengths_Å": [2.129, 2.129, 2.175, 2.177], "ωB97M-V_bond_orders": [0.52, 0.52, 0.45, 0.45]}, {"donor": "OH", "B3LYP-D4_lengths_Å": [2.013, 2.014], "ωB97M-V_bond_orders": [0.83, 0.83]}], "ωB97M-V_charges_e": {"Hf": 1.68, "C₃H₂O₄, on average": -1.36, "OH, on average": -0.48}, "most_positive_proton": {"on": "O", "ωB97M-V_charge_e": 0.397, "B3LYP-D4_bond_length_Å": 0.966}, "ωB97M-V_levels_eV": {"highest filled": -9.935, "lowest empty": 0.829}, "ωB97M-V_dipole_D": 2.72, "ωB97M-V_SMD_solvation_energy_kJ_per_mol": -704.0, "B3LYP-D4_zero_point_energy_kJ_per_mol": 345.8, "symmetry_number": 1.0, "searched": {"relaxations by the learned potential": 616, "constitutions ranked by DFT": 64, "forms that DFT began to relax": 18}, "B3LYP-D4_harmonic_wavenumbers_cm⁻¹": "27 30 33 68 76 82 90 106 124 129 151 164 184 197 206 212 229 241 251 311 320 324 356 396 401 444 446 538 550 554 573 653 654 715 717 806 808 955 964 971 971 980 981 1168 1170 1294 1295 1325 1329 1390 1391 1401 1422 1619 1620 1641 1653 3048 3049 3160 3161 3848 3850", "B3LYP-D4_atoms_Å": "Hf 0.000 0.000 0.000; O -1.076 1.048 -1.509; C -0.893 1.312 -2.764; O -1.605 2.108 -3.386; C 0.224 0.567 -3.482; C 1.570 0.511 -2.761; O 1.555 0.292 -1.493; O 2.615 0.645 -3.413; H 0.357 0.976 -4.490; H -0.112 -0.481 -3.580; O -0.403 -1.833 -1.102; C 0.232 -2.935 -1.302; O -0.227 -3.868 -1.976; C 1.630 -3.062 -0.702; C 1.806 -2.530 0.714; O 2.425 -3.195 1.552; O 1.315 -1.360 0.977; H 2.294 -2.458 -1.347; H 1.965 -4.104 -0.753; O 0.684 1.547 1.091; O -1.667 -0.267 1.098; H 1.582 1.897 1.160; H -2.477 -0.740 0.869", "its_clusters_with_outer_waters": [{"hydrogen_bonds_given_to_the_outer_waters": 2, "hydrogen_bonds_taken_from_them": 9, "ωB97M-V_charge_on_them_e": -0.47, "B3LYP-D4_bonds_to_the_centre_Å": {"carboxyl O of C₃H₂O₄": [2.105, 2.108, 2.158, 2.216], "OH": [2.011, 2.035]}, "ωB97M-V_chemical_potential_less_that_with_no_outer_waters_kJ_per_mol": -18.4}], "the_first_cluster's_B3LYP-D4_atoms_Å": "Hf 0.000 0.000 0.000; O -1.159 0.504 -1.687; C -0.904 0.839 -2.910; O -1.630 1.610 -3.550; C 0.324 0.224 -3.558; C 1.626 0.393 -2.781; O 1.575 0.410 -1.504; O 2.697 0.480 -3.414; H 0.447 0.604 -4.578; H 0.149 -0.865 -3.616; O 0.332 -2.039 -0.625; C 1.306 -2.874 -0.551; O 1.265 -3.999 -1.078; C 2.581 -2.451 0.172; C 2.419 -1.537 1.375; O 3.120 -1.700 2.385; O 1.563 -0.579 1.286; H 3.170 -1.878 -0.567; H 3.164 -3.337 0.445; O 0.218 1.918 0.644; O -1.556 -0.524 1.161; H 0.883 2.161 1.325; H -2.344 0.041 1.330; O -3.667 1.229 1.648; H -3.808 1.351 2.599; H -3.167 2.034 1.356; O -3.213 3.176 -1.910; H -2.694 2.576 -2.500; H -4.089 2.767 -1.852; O 2.295 2.340 2.452; H 2.463 3.159 2.940; H 2.230 1.620 3.134; O 5.009 0.078 -1.864; H 4.781 0.582 -1.061; H 4.217 0.206 -2.433; O 3.595 1.754 0.002; H 2.869 1.324 -0.493; H 3.215 1.940 0.887; O 2.825 0.483 -6.170; H 3.771 0.554 -6.365; H 2.773 0.481 -5.185; O -2.155 3.283 0.643; H -1.293 2.793 0.651; H -2.486 3.215 -0.286; O -0.648 -0.429 3.806; H -1.268 0.182 4.231; H -0.944 -0.473 2.863; O -0.841 -4.287 -2.854; H -0.095 -4.199 -2.213; H -0.577 -5.014 -3.438; O -0.605 5.612 -0.004; H 0.024 5.063 -0.522; H -1.240 4.943 0.326; O 2.047 0.237 4.181; H 1.090 0.028 4.072; H 2.493 -0.444 3.628; O 0.915 3.664 -1.358; H 1.884 3.682 -1.371; H 0.692 2.986 -0.670"}], "run_times": ["a search by a learned potential (OrbMol-v2, with a cheap continuum), with single points and forces by B3LYP-D4 in C-PCM water in PySCF, 3 runs (24 to 35 atoms): 423 to 1,205 s each on 16 vCPUs (AMD EPYC).", "relaxation of the likeliest forms by B3LYP-D4 in C-PCM water, in PySCF, 3 runs (21 to 24 atoms): 386 to 1,080 s each on 8 vCPUs (AMD EPYC, Intel Xeon).", "a search by a learned potential (OrbMol-v2, with a cheap continuum and a closed-shell stand-in for the centre), with single points and forces by B3LYP-D4 in C-PCM water in PySCF, 3 runs (24 to 35 atoms): 389 to 1,459 s each on 16 vCPUs (AMD EPYC).", "a search by a learned potential (OrbMol-v2, with a cheap continuum), with single points by B3LYP-D4 in C-PCM water in PySCF, 2 runs (3 to 11 atoms): 18 to 197 s each on 8 vCPUs (AMD EPYC).", "relaxation of the likeliest forms by B3LYP-D4 in C-PCM water, in PySCF, 3 runs (3 to 11 atoms): 17 to 144 s each on 4 vCPUs (AMD EPYC).", "vibrations by B3LYP-D4 in C-PCM water, in PySCF, 3 runs (3 to 11 atoms): 5 to 209 s each on 4 vCPUs (AMD EPYC).", "def2-TZVPD single points in PySCF, in four functionals in SMD water, and in ωB97M-V also in C-PCM and a vacuum, 12 runs (3 to 21 atoms): 11 to 1,311 s each on 4 vCPUs (AMD EPYC, Intel Xeon).", "vibrations by B3LYP-D4 in C-PCM water, in PySCF, 3 runs (18 to 23 atoms): 343 to 972 s each on 16 vCPUs (AMD EPYC).", "a search for forms with more bound waters by a learned potential (OrbMol-v2, with a cheap continuum), with single points by B3LYP-D4 in C-PCM water in PySCF, 2 runs (24 to 29 atoms): 127 to 213 s each on 8 vCPUs (AMD EPYC).", "a search of outer waters by a learned potential (OrbMol-v2, with a cheap continuum), 8 runs (47 to 59 atoms): 768 to 1,184 s each on 32 vCPUs (AMD EPYC).", "relaxation with outer waters by B3LYP-D4 in C-PCM water, in PySCF, 8 runs (47 to 54 atoms): 398 to 1,432 s each on 16 vCPUs (AMD EPYC, Intel Xeon).", "a search of outer waters by a learned potential (OrbMol-v2, with a cheap continuum), with a closed-shell stand-in for the centre, 2 runs (54 to 59 atoms): 1,357 to 1,537 s each on 32 vCPUs (AMD EPYC).", "vibrations with outer waters by B3LYP-D4 in C-PCM water, in PySCF, 10 runs (47 to 59 atoms): 1,589 to 5,935 s each on 32 vCPUs (AMD EPYC, Intel Xeon).", "def2-TZVPD single points in PySCF, in three functionals in SMD water, 2 runs (54 to 59 atoms): 799 to 1,304 s each on 32 vCPUs (AMD EPYC, Intel Xeon).", "a search by a learned potential (OrbMol-v2, with a cheap continuum), with single points and forces by B3LYP-D4 in C-PCM water in PySCF (11 atoms): 156 s on 8 vCPUs (AMD EPYC).", "def2-TZVPD single points in PySCF, in three functionals in SMD water, 6 runs (47 atoms): 655 to 1,094 s each on 16 vCPUs (AMD EPYC, Intel Xeon).", "relaxation of the likeliest forms by B3LYP-D4 in C-PCM water, in PySCF, 2 runs (29 atoms): 1,250 to 1,621 s each on 16 vCPUs (AMD EPYC).", "def2-TZVPD single points in PySCF, in four functionals in SMD water, and in ωB97M-V also in C-PCM and a vacuum, 5 runs (23 to 26 atoms): 822 to 1,162 s each on 8 vCPUs (AMD EPYC, Intel Xeon).", "relaxation with outer waters by B3LYP-D4 in C-PCM water, in PySCF, 2 runs (59 atoms): 1,124 to 1,303 s each on 32 vCPUs (AMD EPYC)."]}